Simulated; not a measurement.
{"formula": "Hf3N4", "space_group": "Pnma", "property": "relaxed structure and formation energy", "method": {"name": "r²SCAN", "program": "dft", "known_error": "On compounds other than oxides and halides in our tests, it missed measured formation enthalpies by 0.06 eV per atom and volumes by 1.6% on average. Its competing phases and elements may have used any of our builds. Put on one zero, their energies agreed within 0.13 meV per atom in nine of ten, but about one magnetic run in fifty ended in another state."}, "notes": ["A learned potential took the relaxation's first steps, and DFT finished it. No distortion of lower symmetry was looked for, except any that an order of spins or orbitals brings, so the crystal may be unstable against one.", "The values with spin–orbit coupling rest on a further run, with no atom moved. All the others leave it out.", "The hull is built from a list of measured and predicted phases of these elements, in the same method. Most of those were relaxed by a learned potential and then loosely by DFT, which in a few left the potential's cell as it was.", "In our tests the cohesive energies of 22 transition metals missed by 0.4 eV per atom on average, and a compound carries its elements' errors in proportion.", "A label such as Hf1 counts that element's sites, in the structure's order.", "The formation energy is relative to hcp Hf and N₂ molecules.", "The relaxed crystal is itself among the listed phases, one from the Materials Project.", "The gap in r²SCAN is typically 20 to 30% too narrow, by our tests."], "values": {"formation_energy_eV_per_atom": -1.873, "energy_above_hull_meV_per_atom": 0, "cohesive_energy_eV_per_atom": 7.34, "band_gap_eV": 1.37, "gap_is_direct": true, "least_direct_gap_eV": 1.37, "density_g_per_cm3": 11.6, "volume_Å3_per_atom": 12.1, "magnetic_order": "none", "formation_energy_with_spin_orbit_eV_per_atom": -1.87, "band_gap_with_spin_orbit_eV": 1.37, "least_direct_gap_with_spin_orbit_eV": 1.37, "dimensions_of_bonding": 3, "is_polar": false, "nearest_neighbours_Å": {"Hf–N": 2.08}, "neighbours": {"Hf1 and Hf3": "6 N at 2.08 to 2.36 Å and 11 Hf at 3.03 to 3.76 Å [HfN₆ octahedron, uneven bonds, angles 79 to 111°; more N from 3.09 Å]", "Hf2": "7 N (4 at 2.08 to 2.17 and 3 at 2.45 to 2.74 Å) and 12 Hf at 3.03 to 3.83 Å", "N1": "4 Hf (2 at 2.08, 1 at 2.17 and 1 at 2.30 Å)", "N2": "5 Hf (1 at 2.11, 2 at 2.20 and 2 at 2.45 Å)", "N3": "6 Hf (5 at 2.28 to 2.36 and 1 at 2.74 Å)", "N4": "4 Hf (3 at 2.08 and 1 at 2.16 Å)"}, "lowest_mixture_of_other_formulas": [{"formula": "Hf4N5", "space_group": "I4/m", "share_of_atoms": 0.964, "formation_energy_eV_per_atom": -1.855, "structure_is_from": "Alexandria"}, {"formula": "N2", "space_group": "Pa-3", "share_of_atoms": 0.036, "formation_energy_eV_per_atom": -0.016, "structure_is_from": "the Materials Project"}], "energy_above_that_mixture_meV_per_atom": -85}, "measured": ["Measured on Hf3N4 (cubic (c-Hf3N4), I-43d): band gap 1.8 eV.", "Measured on Hf3N4 (cubic Th3P4 type, I-43d): band gap 1.8 eV (nearly direct; spectroscopy combined with theory, soft X-ray spectroscopy).", "Measured on Hf3N4 (I-43d): band gap 2.05 eV (soft X-ray absorption and emission spectroscopy).", "Measured on Hf3N4 (cubic (c-Hf3N4), I-43d): density 13.06 g/cm³.", "Measured on Hf3N4 (I-43d): volume 10.75 Å³/atom (diffraction)."], "structure": {"cell": {"a": 9.796, "b": 3.235, "c": 10.687}, "sites": [["Hf", "4c", 0.0696, 0.25, 0.125], ["Hf", "4c", 0.1061, 0.25, 0.5933], ["Hf", "4c", 0.2271, 0.25, 0.854], ["N", "4c", 0.0088, 0.25, 0.7754], ["N", "4c", 0.2611, 0.25, 0.2152], ["N", "4c", 0.3586, 0.25, 0.4824], ["N", "4c", 0.3966, 0.25, 0.9705]], "relaxed_in": "r²SCAN", "before_relaxation": {"source": "a calculated one from the Open Quantum Materials Database", "space_group": "Pnma", "cell": {"a": 9.74, "b": 3.234, "c": 10.681}, "sites": [["Hf", "4c", 0.0695, 0.25, 0.1243], ["Hf", "4c", 0.1072, 0.25, 0.5929], ["Hf", "4c", 0.228, 0.25, 0.8529], ["N", "4c", 0.0075, 0.25, 0.7747], ["N", "4c", 0.2626, 0.25, 0.2143], ["N", "4c", 0.3576, 0.25, 0.4825], ["N", "4c", 0.397, 0.25, 0.9699]]}}, "notes_on_the_results": {"notes": ["Through its 6 N, Hf1 shares edges with 9 Hf, and corners with 7 Hf (Hf–N–Hf 111 to 177°). Through its 7 N, Hf2 shares a face with 1 Hf, edges with 8 Hf, and corners with 6 Hf. Through its 6 N, Hf3 shares a face with 1 Hf, edges with 7 Hf, and corners with 7 Hf (Hf–N–Hf 111 to 175°).", "Another structure of this formula, one from OQMD in space group C2/m, lies 1 meV per atom below the crystal, which counts as a tie, and its volume is about 8% larger.", "No moments survive from a start with parallel spins.", "The band gap is direct, at Γ."]}, "run_times": {"relaxation_and_ground_state": ["The learned potential PET-MAD, first guess at the structure, which DFT may not use (28 atoms): 13 s on 4 vCPUs (AMD EPYC).", "r²SCAN single point, 2 runs (28 atoms): 10 s (20 k-points) and 30 s (32 k-points, spin-polarised) on 4 vCPUs (Intel Xeon).", "r²SCAN single point (28 atoms, 108 k-points): 22 s on 16 vCPUs (Intel Xeon).", "r²SCAN relaxation (28 atoms, 32 k-points, 6 steps): 10 s on 16 vCPUs (AMD EPYC).", "r²SCAN single point with band energies (28 atoms, 32 k-points, bands at 70 k-points): 34 s on 16 vCPUs (Intel Xeon).", "r²SCAN single point with band energies (28 atoms, 32 k-points, bands at 4 k-points): 36 s on 4 vCPUs (Intel Xeon).", "r²SCAN+SOC single point with band energies (28 atoms, 20 k-points, bands at 13 k-points): 26 s on 16 vCPUs (AMD EPYC).", "Together these used 30 vCPU-minutes."]}}